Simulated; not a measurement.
{"formula": "Rb2TbTmTe4", "space_group": "P2/m", "property": "electric field gradients and quadrupole couplings", "method": {"name": "r²SCAN+rVV10", "program": "our DFT code", "known_error": "In our tests on 74 crystals, 83 quadrupole couplings of various elements lay typically 10% from the measured ones, and within 25% four times in five, though small ones can be far off."}, "notes": ["The gradients are for atoms at rest. Vzz is the tensor's principal value of largest size. A coupling is the size of eQVzz/h, for the isotope's tabulated quadrupole moment Q (Stone, IAEA, INDC(NDS)-0833, 2021). A site's number counts its element's sites in the structure's order.", "Spin–orbit coupling is left out, which can move the gradients at and beside Te. In our tests it moved some heavy elements' by next to nothing, and Bi's in Bi₂Se₃ by over half.", "Any hyperfine field from the 4f moments of Tb and Tm is left out.", "The remaining notes are on the crystal's structure and ground state.", "Tb and Tm are calculated as trivalent, with their 4f electrons held in the core, so those moments and levels are left out. Their PAW files are pslibrary's, regenerated with an added f projector that was set by agreement with VASP.", "Tm's empty 4f level may really lie below the conduction band, and narrow the gap.", "The ground state leaves out spin–orbit coupling, which may narrow its gap.", "The gap in r²SCAN+rVV10 is typically 20 to 30% too narrow, by our tests."], "caution": "Some of these results are doubtful; see the notes after them.", "structure": {"cell": {"a": 7.728, "b": 4.461, "c": 8.816, "beta": 106.98}, "sites": [["Rb", "1a", 0, 0, 0], ["Rb", "1e", 0.5, 0.5, 0], ["Tb", "1f", 0, 0.5, 0.5], ["Tm", "1g", 0.5, 0, 0.5], ["Te", "2m", 0.2375, 0, 0.7016], ["Te", "2n", 0.2703, 0.5, 0.3002]], "relaxed_in": "r²SCAN+rVV10", "starting_structure": "a calculated one from the Alexandria database"}, "values": {"sites": {"Rb1": {"Vzz_1e21_V_per_m2": -3.55, "asymmetry": 0.03, "Vzz_axis": "at 45° to its shortest bond (to Te)", "isotope": "87Rb", "quadrupole_coupling_size_MHz": 11.5, "highest_NQR_line_MHz": 5.73}, "Rb2": {"Vzz_1e21_V_per_m2": -3.7, "asymmetry": 0.03, "Vzz_axis": "at 45° to its shortest bond (to Te)", "isotope": "87Rb", "quadrupole_coupling_size_MHz": 12.0, "highest_NQR_line_MHz": 5.98}, "Tb": {"Vzz_1e21_V_per_m2": null}, "Tm": {"Vzz_1e21_V_per_m2": null}, "Te1": {"Vzz_1e21_V_per_m2": 1.52, "asymmetry": 0.04}, "Te2": {"Vzz_1e21_V_per_m2": -1.6, "asymmetry": 0.85}}}, "ground_state": {"method": "r²SCAN+rVV10", "program": "our DFT code", "energy_above_hull_meV_per_atom": 0, "magnetic_order_without_4f_moments": "none"}, "notes_on_the_results": {"notes": ["In 10²¹ V/m², Vzz comes out as +0.61 (asymmetry 0.94) at Tb and +0.52 (asymmetry 0.11) at Tm. That isn't given as a value, since the 4f electrons are frozen as a round shell, which leaves out their own gradient.", "Where the asymmetry is near 1, Vzz's sign and axis say little."]}, "run_times": {"this_property": ["Our DFT code, r²SCAN+rVV10 single point with electric field gradients (8 atoms, 140 k-points): 36 s on 4 vCPUs (Intel Xeon)."]}}